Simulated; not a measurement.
{"material": "amorphous La₅₂Al₄₈ oxide", "nominal_atomic_percent": {"Al": 19.2, "La": 20.8, "O": 60.0}, "how_its_cells_were_made": "The learned potential PET-MAD-S 1.6 cooled 6 melts of about 100 atoms (starting temperature 3700 to 3900 K) at 80 to 86 K/ps, with its pressure corrected to DFT's, to 45% of their starting temperature, and then to 300 K in a few ps. VASP, in r²SCAN+rVV10 without spin, then relaxed each glass's atoms and volume at 0 K. Springs kept the hot anions from pairing. So fast a quench leaves more disorder than a real glass has, and the composition may really crystallise or unmix.", "cell": "Number 1 of 6. One cell's values scatter about the glass's.", "atoms_in_the_cell": {"Al": 19, "La": 21, "O": 60}, "structure": {"method": "A learned potential's quench, last relaxed in r²SCAN+rVV10 by our DFT code.", "cubic_cell_side_angstrom": 11.403, "positions_angstrom": {"Al": [[10.08, 4.82, 1.46], [10.81, 10.02, 4.78], [3.22, 5.58, 5.22], [4.0, 0.27, 9.59], [8.24, 8.53, 0.06], [6.14, 9.15, 8.86], [5.74, 3.28, 9.17], [7.94, 11.35, 0.96], [4.47, 6.15, 8.39], [8.86, 10.16, 7.31], [11.33, 8.17, 8.55], [0.03, 8.37, 0.06], [10.52, 10.68, 2.26], [0.04, 2.2, 0.64], [0.02, 2.91, 8.91], [1.62, 0.28, 7.51], [4.06, 5.35, 2.55], [1.67, 7.96, 5.89], [9.9, 6.13, 10.35]], "La": [[10.29, 1.54, 6.22], [8.45, 6.81, 3.92], [7.5, 10.8, 3.97], [3.19, 3.19, 7.35], [2.18, 11.2, 1.25], [7.37, 4.13, 6.41], [1.07, 7.35, 2.77], [8.44, 2.78, 3.05], [5.32, 8.08, 5.81], [4.79, 2.11, 4.32], [2.46, 10.76, 4.67], [11.4, 5.26, 6.71], [6.22, 5.97, 11.18], [10.47, 11.2, 9.89], [1.46, 3.18, 3.3], [6.42, 0.77, 7.29], [5.24, 8.64, 2.09], [8.27, 7.09, 7.89], [8.53, 3.22, 10.38], [5.34, 1.95, 0.9], [2.02, 5.06, 11.15]], "O": [[10.09, 3.52, 7.92], [5.52, 11.32, 5.27], [11.26, 0.46, 0.86], [8.1, 1.9, 5.46], [3.98, 0.27, 11.34], [3.81, 5.82, 9.96], [1.38, 3.99, 8.81], [10.46, 6.03, 2.66], [4.33, 6.27, 4.07], [3.16, 8.82, 5.77], [10.75, 4.91, 11.23], [7.32, 7.59, 1.21], [1.06, 7.61, 7.43], [7.2, 8.4, 10.04], [9.79, 7.64, 11.25], [0.19, 9.41, 1.44], [9.72, 9.41, 3.41], [9.58, 6.34, 6.06], [8.38, 4.43, 1.19], [8.3, 5.62, 9.83], [6.04, 3.65, 10.85], [6.57, 10.49, 1.63], [4.63, 3.7, 2.39], [0.13, 11.29, 3.67], [2.28, 5.24, 2.33], [6.63, 8.58, 3.97], [10.68, 3.17, 1.92], [8.91, 10.18, 0.05], [4.63, 6.46, 1.33], [0.33, 9.17, 9.94], [9.86, 9.0, 8.07], [1.7, 2.67, 0.77], [3.01, 3.85, 5.04], [5.29, 7.72, 8.3], [9.03, 0.34, 2.32], [8.9, 0.25, 8.19], [9.34, 10.55, 5.7], [7.24, 2.66, 8.52], [4.55, 1.95, 9.06], [3.63, 5.84, 6.89], [2.46, 11.24, 8.95], [5.34, 10.68, 8.98], [5.4, 2.79, 6.43], [2.92, 1.15, 3.1], [0.64, 8.76, 4.73], [7.61, 1.42, 0.12], [11.36, 3.3, 5.16], [10.63, 6.57, 8.85], [7.21, 9.45, 7.39], [5.66, 4.83, 8.36], [0.57, 10.84, 6.35], [0.38, 1.36, 8.17], [1.65, 6.36, 5.07], [1.13, 7.08, 0.39], [10.76, 2.26, 10.41], [6.51, 1.57, 2.89], [6.94, 6.51, 6.13], [2.73, 1.14, 6.41], [3.03, 9.5, 2.6], [7.79, 4.61, 4.21]]}}, "density": {"method": "The volume that VASP's r²SCAN+rVV10 gave after the learned potential's quench.", "known_error": "It was 4% from the measured density (root mean square) in 45 oxide glasses and dense films.", "g_per_cm3": 4.92}, "thermal_conductivity": {"method": "Calculated by the harmonic theory of Allen and Feldman, in r²SCAN+rVV10 without spin, by our plane-wave PAW DFT code. That relaxed the cell's atoms again at its volume, to 0.003 eV/Å, and found its force constants by perturbation theory, at 500 eV and Γ. They were interpolated to 4×4×4 wavevectors, with the long-ranged forces of the Born charges. A mode's diffusivity sums its couplings to the others by the heat flux, and we gave that sum's delta function a Gaussian's standard deviation of 1.1 meV, which is four spacings of the lower half of the modes. The modes have Bose–Einstein statistics, and the structure is frozen at every temperature. Anharmonicity, the long free paths of sound waves, any electrons' heat and a film's interfaces are left out.", "known_error": "It usually reads low, and it failed its check on films. For about 55 bulk oxide glasses at room temperature, it gave a median 0.8 of the measured value, and 0.65 to 1.1 for eight in ten. About a quarter of those were measured as diffusivities, which we multiplied by our own heat capacities. For 19 oxide and nitride films the median was 0.8 too, but that range was 0.5 to 1.6, and it predicted the changes between one laboratory's films no better than assuming none. In–Zn and In–Ga–Zn oxides read 0.45 to 0.75, and no oxide of Hf or Zr could be checked. Other temperatures are nearly unchecked, and the cold values can be much lower still, as Si₃N₄'s was at 100 K.", "cautions": ["Some of these results are doubtful; see the notes after them."], "at_300_k_w_per_m_k": 0.803, "along_x_y_and_z_at_300_k_w_per_m_k": [0.722, 0.839, 0.848], "by_temperature_w_per_m_k": {"100 K": 0.407, "150 K": 0.565, "200 K": 0.675, "250 K": 0.751, "300 K": 0.803, "400 K": 0.868, "500 K": 0.903, "600 K": 0.925}, "notes_on_the_results": {"cautions": ["In this cell, some interpolated modes away from Γ are imaginary, and are left out."]}}, "dielectric_response": {"method": "Perturbation theory in r²SCAN+rVV10 by our DFT code, on a shifted 2×2×2 mesh, with the ions' part from the harmonic modes at Γ. One soft mode can dominate that part in a cell.", "known_error": "These weren't themselves checked against measurements. In 356 oxide cells both constants were a median 2% above those of a method in VASP, whose static constant erred by about 25% against measured oxides. That one was 1.6 to 1.8 times too high for five of nine films with much La or Zr, and only 0.4 to 0.6 of the four highest measured constants, those of Nb₂O₅, SrTa₂O₆, LaLuO₃ and a bismuth borate.", "electronic_dielectric_constant": 3.53, "static_dielectric_constant": 17.7, "mean_born_charges_e": {"Al": 2.63, "La": 3.97, "O": -2.22}}, "run_times": ["r²SCAN+rVV10 relaxation, perturbation theory with a field and Allen–Feldman sums in our DFT code (100 atoms): 662 s on 16 vCPUs (AMD EPYC)."]}